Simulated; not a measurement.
{"formula": "Ca3La3Sn4", "space_group": "Amm2", "property": "electric field gradients and quadrupole couplings", "method": {"name": "r²SCAN", "program": "dft", "known_error": "In our tests on 74 crystals, none a known magnet or with a U, 83 quadrupole couplings lay typically 10% from the measured ones, but small ones can be far off, and in four salts with nearly degenerate d orbitals Fe's Mössbauer splittings were mostly 1.6 to 3 times too large."}, "notes": ["The gradients are for atoms at rest. Vzz is the tensor's principal value of largest size. A coupling is the size of eQVzz/h, for the isotope's tabulated quadrupole moment Q (Stone, IAEA, INDC(NDS)-0833, 2021). A site's number counts its element's sites in the structure's order.", "Spin–orbit coupling is left out, which can move the gradients at and beside Sn. In our tests it moved some heavy elements' by next to nothing, and Bi's in Bi₂Se₃ by over half.", "The gradients are those of the magnetic state, whose order, uneven filling of the orbitals or slight distortion can give a site a gradient or an asymmetry that the structure's symmetry forbids. Where it makes a site's atoms differ, the largest is given. An NQR line leaves out the hyperfine field of that order, which would split it."], "caution": "The crystal's structure or ground state is in some doubt; see the notes after the results.", "structure": {"cell": {"a": 4.762, "b": 11.691, "c": 11.681}, "sites": [["Ca", "2a", 0, 0, 0], ["Ca", "4e", 0.5, 0.249, 0.0766], ["La", "2a", 0, 0, 0.6566], ["La", "4d", 0, 0.174, 0.3268], ["Sn", "2b", 0.5, 0, 0.203], ["Sn", "2b", 0.5, 0, 0.4514], ["Sn", "4e", 0.5, 0.1247, 0.8266]], "relaxed_in": "r²SCAN", "starting_structure": "a calculated one from the Alexandria database"}, "values": {"sites": {"Ca1": {"Vzz_1e21_V_per_m2": 0.96, "asymmetry": 0.76, "isotope": "43Ca", "quadrupole_coupling_size_MHz": 0.945, "highest_NQR_line_MHz": 0.19}, "Ca2": {"Vzz_1e21_V_per_m2": 2.11, "asymmetry": 0.22, "isotope": "43Ca", "quadrupole_coupling_size_MHz": 2.08, "highest_NQR_line_MHz": 0.443}, "La1": {"Vzz_1e21_V_per_m2": 4.7, "asymmetry": 0.07, "Vzz_axis": "along b", "isotope": "139La", "quadrupole_coupling_size_MHz": 23.4, "highest_NQR_line_MHz": 5.01}, "La2": {"Vzz_1e21_V_per_m2": 8.67, "asymmetry": 0.14, "Vzz_axis": "along c", "isotope": "139La", "quadrupole_coupling_size_MHz": 43.2, "highest_NQR_line_MHz": 9.24}, "Sn1": {"Vzz_1e21_V_per_m2": 20.6, "asymmetry": 0.07}, "Sn2": {"Vzz_1e21_V_per_m2": 16.7, "asymmetry": 0.16}, "Sn3": {"Vzz_1e21_V_per_m2": 17.4, "asymmetry": 0.12}}}, "ground_state": {"method": "r²SCAN", "program": "dft", "energy_above_hull_meV_per_atom": 32, "magnetic_order": "ferromagnetic", "kind_of_order_is_decided_in_this_method": false}, "notes_on_the_results": {"notes": ["At Ca1, Ca2, Sn1, Sn2 and Sn3, a coarser mesh of k-points may change the gradient by up to a quarter, or by 0.04 × 10²¹ V/m² where it is small.", "The remaining notes are on the crystal's structure and ground state.", "The magnetic order is undecided, since no order with opposed spins was tried. DFT often gives a metal weak moments that the real one lacks, so this one's may not be real."]}, "run_times": {"this_property": ["r²SCAN single point with electric field gradients, 2 runs (10 atoms, spin-polarised): 2.8 min (576 k-points) and 4.4 min (1,200 k-points) on 16 vCPUs (AMD EPYC)."]}}